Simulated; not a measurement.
{"property": "core-level binding energies and their shifts (XPS)", "surface": "bare Al(111)", "species": "HBr (hydrogen bromide), after a reaction on the surface. It is split into Br (bonded to the surface's Al) and H (bonded to the surface's Al). Within the adsorbate 1 Br–H bond opened.", "structure_from": "r²SCAN+rVV10 in our DFT code relaxed it, after a search with a learned potential. That search was for the whole adsorbate and met this product on the way, so other products may lie lower, and the barrier to it wasn't calculated. In that functional it lies at -1.21 eV from the clean slab and the free adsorbate.", "series": ["Core levels of the products of the adsorption of the hydrides of Ge, As, Se and Br on bare Al(111), changing the element", "Core levels of the products of the adsorption of the hydrogen halides on bare Al(111), changing the halogen", "Core levels of the products of the adsorption of HBr on the close-packed faces of bare metals, changing the metal"], "slab": "The slab was cut from the bulk crystal, with 4 atomic layers. The lowest 2 are held at the bulk's places. Here its cell has 64 Al, Br and H in all, on 1.10 nm², which makes 0.91 of the added species per nm².", "definition": "A binding energy is the energy that takes one electron out of that atom's core shell, with the other electrons relaxed and the nuclei held, as in the main line of an X-ray photoelectron spectrum (XPS). It counts from the Fermi level. For a shift from a gas, the clean face's work function is added. A shift is this line less the other, so that a positive one is a higher binding energy. Its initial-state part is the change in the depth of the shell's Kohn–Sham level without a hole, and its final-state part is the rest, which is negative where the hole is better screened. Satellites, multiplets and vibrations are left out.", "method": "Plane-wave PAW DFT in VASP 6.6.1, in r²SCAN, RPBE and PBEsol, all on that one structure, with a cutoff of 450 eV, real-space projectors, Gaussian smearing of 0.15 eV, a Γ-centred 3×3 mesh, and the Coulomb kernel cut off across the vacuum. The PAW files are Al_GW, Br_GW and H. Each energy is the difference of two self-consistent total energies, with and without the hole (ΔSCF). The hole is spherical and has no spin, and the rest of the core is frozen. The runs have no spin. The electron goes to the Fermi level. Our own classical correction, for a charge and its mirror image with the calculated dipole, takes out the repulsion of the hole's periodic images. Charges are Bader's, from critic2, and count the hole's own. They're only a rough guide to a shift, since a hole makes its atom's basin swell, and the border between two atoms of one element moves easily. So a species' gain of Bader electrons overstates what the hole draws from the slab, most of all where its atom is bonded to the surface. A bond here is a distance within about 0.4 Å of the sum of two covalent radii.", "scale": "The calculation gives only differences, so each functional is made to match one measured line of each element, which no shift depends on: Br 3d5/2 at 77.36 eV in HBr gas (as given by Beach, 1985); Al 2p3/2 at 72.7 eV from the Fermi level in aluminium (as given by Preobrajenski et al., 2021).", "known_errors": "Our lab check was on faces of metals, clean and with atoms or small molecules. r²SCAN missed 19 measured shifts of the substrate's own top atoms by 0.07 eV on average, or 20% of their mean size (RPBE by 0.06 eV and PBEsol by 0.06 eV), and by 0.1 at most, and had the right sign in 15 of the 15 of 0.2 eV or more. It missed 34 binding energies by 0.20 eV on average, or 0.05% (RPBE by 0.26 eV and PBEsol by 0.27 eV), and by 0.7 at most. In a change of those from one species or surface to another it missed by 0.29 eV, or 23% of the changes' mean size. That met our own marks. It had no case like this one, with such a species on this sort of substrate, so these values' errors may be larger. On the molecules by which we chose the PAW files, r²SCAN's shifts differed on average from those of all-electron PySCF, whose whole core relaxes, by 0.08 eV for Br (3%; 4 molecules; 0.01 eV in the final-state part alone) and 0.15 eV for Al (6%; 6 molecules; 0.09 eV in the final-state part alone). In tests on Al, Cu or Ru, a line moved by 0.02 eV on average and 0.07 at most with the holes twice as far apart, at the same coverage (6 holes, in PBEsol); by 0.01 eV on average and 0.02 at most with a finer k-mesh (6 holes, in PBEsol); by 0.04 eV on average and 0.14 at most with a cutoff of 600 eV and exact projectors (6 holes, in r²SCAN). At the top of a tall species the holes' distance moved one by 0.11 eV. No thicker slab of a metal was tested. No shift of a surface species from a free molecule was checked against measurements, and such a one also has the error of the face's vacuum level. The lines are for this coverage, and include the field of the species in the other cells. In three PBEsol tests outside metals, a quarter of the coverage moved a line by 0.14 to 0.37 eV, or 14 to 27% of the species' change to the vacuum level. A line also depends on its structure: bonds 0.02 Å shorter moved one molecule's Hf 4f by 0.22 eV.", "substrate": {"about": "Its own lines are of a hole in a supercell of 64 atoms of the bulk crystal, at the slab's calculated lattice. The scales' crystals have lattices of their own, so even a pure metal's line can differ a little from the one that sets its scale.", "binding_energy_eV": {"Al 2p3/2": {"r²SCAN": 72.65, "RPBE": 72.64, "PBEsol": 72.64}}, "clean_face's_work_function_eV": {"r²SCAN": 4.07, "RPBE": 3.97, "PBEsol": 4.1}, "work_function_with_the_species_in_r²SCAN_eV": 4.77}, "lines": [{"line": "Br 3d5/2", "atom": "Br1", "which_is": "Br, bonded to Al of the surface", "atoms_like_it_with_itself": 1, "bond_lengths_ang": {"surface Al": [2.37]}, "height_over_the_clean_face's_outermost_heavy_atom_ang": 2.7, "binding_energy_eV": {"r²SCAN": 68.39, "RPBE": 68.47, "PBEsol": 68.49}, "shifts": [{"from": "free HBr's Br bonded to H", "eV": {"r²SCAN": -4.9, "RPBE": -4.92, "PBEsol": -4.77}, "initial-state_part_in_r²SCAN_eV": -1.35, "final-state_part_in_r²SCAN_eV": -3.55}], "in_r²SCAN": {"bader_charge_without_and_with_the_hole_e": [-0.78, -0.1], "species'_gain_of_bader_electrons_with_the_hole": 0.32, "correction_for_the_hole's_images_already_included_eV": -0.05}}, {"line": "Al 2p3/2", "atom": "Al2", "which_is": "surface Al bonded to 6 Al, and to Br of the species", "atoms_like_it_with_itself": 1, "bond_lengths_ang": {"Al": [2.84, 2.85, 2.85, 2.85, 2.86, 2.86], "species Br": [2.37]}, "height_over_the_clean_face's_outermost_heavy_atom_ang": 0.3, "binding_energy_eV": {"r²SCAN": 72.97, "RPBE": 72.98, "PBEsol": 72.98}, "shifts": [{"from": "the substrate's own line", "eV": {"r²SCAN": 0.32, "RPBE": 0.34, "PBEsol": 0.34}, "initial-state_part_in_r²SCAN_eV": 0.28, "final-state_part_in_r²SCAN_eV": 0.04}], "in_r²SCAN": {"bader_charge_without_and_with_the_hole_e": [0.73, -0.53], "correction_for_the_hole's_images_already_included_eV": 0.0}}, {"line": "Al 2p3/2", "atom": "Al3", "which_is": "surface Al bonded to H and 6 Al", "atoms_like_it_with_itself": 1, "bond_lengths_ang": {"H": [1.61], "Al": [2.85, 2.85, 2.85, 2.86, 2.86, 2.86]}, "height_over_the_clean_face's_outermost_heavy_atom_ang": 0.4, "binding_energy_eV": {"r²SCAN": 72.42, "RPBE": 72.46, "PBEsol": 72.47}, "shifts": [{"from": "the substrate's own line", "eV": {"r²SCAN": -0.23, "RPBE": -0.18, "PBEsol": -0.18}, "initial-state_part_in_r²SCAN_eV": -0.3, "final-state_part_in_r²SCAN_eV": 0.07}], "in_r²SCAN": {"bader_charge_without_and_with_the_hole_e": [0.89, -0.46], "correction_for_the_hole's_images_already_included_eV": 0.0}}], "agreement_of_the_functionals": {"shifts_whose_sign_they_agree_on": 3, "shifts_whose_sign_they_disagree_on": 0, "their_mean_span": "0.08 eV, or 4% of the shifts' mean size"}, "clean_face's_top_atoms'_binding_energies_in_r²SCAN_eV": ["Al bonded to 9 Al, 0.0 Å deep: 72.58", "Al bonded to 12 Al, 2.3 Å deep: 72.63"], "structure": {"about": "In Å, with z along the outward normal. The atoms with lines are numbered, and the rest of the species and the slab's nearest atoms follow.", "cell_ang": [[11.281, 0.0, 0.0], [-5.641, 9.77, 0.0], [0.0, 0.0, 20.0]], "atoms": ["Br1 0.00 0.00 0.00", "Al2 0.01 -0.04 -2.37", "Al3 -4.23 -2.48 -2.31", "H -4.25 -2.49 -0.70", "Al 2.83 -0.04 -2.69", "Al -1.41 -2.49 -2.71", "Al -2.84 -0.03 -2.71", "Al 1.42 -2.49 -2.69", "Al 1.41 2.41 -2.70", "Al -5.65 -4.92 -2.70", "Al -1.41 2.42 -2.69", "Al -7.06 -2.48 -2.69", "Al -5.65 -0.02 -2.68", "Al -2.81 -4.93 -2.69", "Al -1.37 0.76 -4.96", "Al 0.01 -1.64 -4.97", "Al 1.40 0.75 -4.97", "Al -5.61 -1.68 -4.96", "Al -4.22 -4.08 -4.97", "Al -2.84 -1.68 -4.98"]}, "run_times": ["the ground state of a slab in VASP, in PBEsol and then RPBE and then r²SCAN (66 atoms): 286 s on 16 vCPUs (Intel Xeon).", "a core hole of a slab in VASP, in PBEsol and then RPBE and then r²SCAN, 3 runs (66 atoms): 275 to 432 s each on 16 vCPUs (AMD EPYC, Intel Xeon)."]}